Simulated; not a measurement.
{"formula": "CoNi2AgN", "space_group": "P4/mmm", "property": "magnetocrystalline anisotropy and orbital moments", "method": {"name": "r²SCAN with spin–orbit coupling, by second variation with a local stand-in for r²SCAN's exchange–correlation kernel in the spins' response", "program": "dft", "known_error": "On 20 ferromagnetic metals in our tests, given their measured structures and orders, it had the measured easy direction for 15 and the anisotropy constant within a factor of two for 10, but another order can reverse its sign."}, "notes": ["Orbital moments are means over a site's atoms, within atomic spheres, in second variation, and positive where parallel to the atom's spin.", "The anisotropy field is 2K/M, the magnetic hardness is √(K/μ₀M²), and the bound on the energy product is for a coercivity as large as that field.", "The finest k-mesh has 5,488 points, with 44 empty bands and a smearing of 0.1 eV.", "The anisotropy is for 0 K, and includes the dipolar energy. We haven't tested the orbital moments against measurements.", "The remaining notes are on the crystal's structure and ground state.", "r²SCAN can give a metal moments that are too large, or that the real one lacks, and can choose the wrong order."], "caution": "Some of these results are doubtful; see the notes after them.", "values": {"anisotropy_constant_MJ_per_m3": 3.02, "anisotropy_energy_meV_per_magnetic_atom": 1.0, "easy_axis": "c", "direction_is_clear_of_the_k_point_error": true, "anisotropy_field_T": 16, "magnetic_hardness_parameter": 4.02, "bound_on_the_energy_product_kJ_per_m3": 47, "spin_magnetisation_T": 0.48, "orbital_moments_μB": {"spins along c": {"Co": 0.125, "Ni": 0.041, "Ag": -0.002, "N": -0.001}, "spins along a": {"Co": 0.041, "Ni": 0.031, "Ag": -0.003, "N": 0.004}}}, "structure": {"cell": {"a": 3.839, "c": 3.757}, "sites": [["Co", "1a", 0, 0, 0], ["Ni", "2e", 0, 0.5, 0.5], ["Ag", "1c", 0.5, 0.5, 0], ["N", "1b", 0, 0, 0.5]], "relaxed_in": "r²SCAN", "starting_structure": "a calculated one from the Alexandria database"}, "ground_state": {"method": "r²SCAN", "program": "dft", "energy_above_hull_meV_per_atom": 61, "magnetic_order": "ferromagnetic"}, "notes_on_the_results": {"notes": ["Spin–orbit coupling is added to the collinear state by second variation. In r²SCAN the spin moments within atomic spheres are Co 1.58, Ni 0.32, N 0.10 μB. The magnetic atoms are taken to be those of Co.", "The easy axis is c. Spins at right angles to it, along a, cost 1.04 meV per magnetic atom more, so K = 3.02 MJ/m³, to within about 0.18 from the k-points and their smearing.", "In meV per magnetic atom, the energy along a less that along c is made of +1.03 from spin–orbit coupling in second variation and +0.01 from the dipolar fields of every atom's moment (without a sample's shape). Half the change in each element's spin–orbit energy is Co +1.05, Ni +0.23, Ag −0.24, N −0.01. That splits what two elements cause together equally between them, and would add up to the first part if second order were exact.", "The DFT code's own check of how the spins respond is poor here, so second variation may be far off a self-consistent result."]}, "run_times": {"this_property": ["r²SCAN single point with force-theorem magnetic anisotropy (5 atoms, 686 k-points, spin-polarised): 32 s on 4 vCPUs (AMD EPYC).", "r²SCAN single point with force-theorem magnetic anisotropy (5 atoms, 686 k-points, 5,488-point k-mesh for the non-self-consistent bands, spin-polarised): 51 s on 16 vCPUs (Intel Xeon).", "pymatgen, Ewald sums of magnetic dipoles: 1 s on 4 vCPUs (AMD EPYC).", "Together these used 16 vCPU-minutes."]}}